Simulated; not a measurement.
{"formula": "Pd4In3Ga", "space_group": "P4/mmm", "property": "orbital make-up of the electronic states", "method": {"name": "r²SCAN, with Löwdin's projections of the states", "program": "our DFT code", "known_error": "In our tests on 61 crystals, our DFT code and VASP agreed within 0.05 eV on a centre and 1 point on a share nine times in ten, but another choice of orbitals often changes a share by 10 to 60% of itself, and typically moves a centre by 0.1 eV, or by 0.3 for an early metal's d and 0.7 for a metal's p."}, "notes": ["Our DFT code projects the states on free atoms' orbitals, made orthogonal by Löwdin's method, and our own script averages over energy, so counts and shares are approximate.", "A shell's centre is the mean energy of the middle 80% of its filled states, over all its element's atoms, and its marks are the means around their 10% and 90% points. Its count includes its share of the bonds, so a formally empty shell has one too.", "Energies are from the Fermi level, and states are counted down to −12 eV, or −17 for In 5s, In 5p, Ga 4s and Ga 4p. A shell may have gaps between its marks, so its centre is a mean and needn't be a level. Weight in a distant band can pull a mark far out, and the centre too.", "Densities of states are of both spins, and are converged to about 5%, except beside narrow peaks and in dips. Those at the Fermi level are averaged over about 0.1 eV, so beside a steep edge they take in its tail.", "The rest of the states lies in shells that aren't named, such as most elements' outer s, or in no orbital, as between the atoms. Most metals' empty p shells aren't projected on, so their neighbours' counts and shares take in part of that weight.", "These states are calculated without spin–orbit coupling, which would split In 5p."], "structure": {"cell": {"a": 3.174, "c": 13.274}, "sites": [["Pd", "2g", 0, 0, 0.1285], ["Pd", "2g", 0, 0, 0.3918], ["In", "1c", 0.5, 0.5, 0], ["In", "2h", 0.5, 0.5, 0.2584], ["Ga", "1d", 0.5, 0.5, 0.5]], "relaxed_in": "r²SCAN", "starting_structure": "a calculated one from the Alexandria database"}, "values": {"filled_shells": {"Pd 4d": {"electrons_per_atom": 9.4, "centre_eV": -3.43, "lower_mark_eV": -5.1, "upper_mark_eV": -2.0}, "In 5s": {"electrons_per_atom": 1.0, "centre_eV": -6.83, "lower_mark_eV": -9.2, "upper_mark_eV": -2.3}, "In 5p": {"electrons_per_atom": 2.1, "centre_eV": -3.97, "lower_mark_eV": -7.9, "upper_mark_eV": -0.6}, "Ga 4s": {"electrons_per_atom": 1.0, "centre_eV": -7.53, "lower_mark_eV": -9.7, "upper_mark_eV": -2.4}, "Ga 4p": {"electrons_per_atom": 2.1, "centre_eV": -4.1, "lower_mark_eV": -8.0, "upper_mark_eV": -0.7}}, "states_at_the_fermi_level_per_eV_per_atom": 0.34, "mean_states_per_eV_per_atom_in_ranges_from_the_fermi_level": {"−1.5 to 0 eV": 0.41, "−0.3 to 0 eV": 0.35, "0 to 0.3 eV": 0.34, "0 to 1.5 eV": 0.25}, "shares_at_the_fermi_level_percent": {"In 5p": 32, "Pd 4d": 32, "In 5s": 12, "Ga 4p": 10, "Ga 4s": 6, "the rest": 7}, "states_at_the_fermi_level_per_eV_per_atom_of_its_element": {"Pd 4d": 0.22, "In 5s": 0.11, "In 5p": 0.29, "Ga 4s": 0.17, "Ga 4p": 0.28}}, "ground_state": {"method": "r²SCAN", "program": "our DFT code", "energy_above_hull_meV_per_atom": 37, "magnetic_order": "none"}, "notes_on_the_results": {"notes": ["Within 1.5 eV of the Fermi level the density of states, per eV and atom and averaged over about 0.1 eV, is highest (0.55) at −1.00 eV. It stays above half of that from −1.63 to +0.42 eV, which reaches beyond those 1.5 eV. Within 1.5 eV of the Fermi level it is lowest (0.20) at +0.80 eV.", "The remaining notes are on the crystal's structure and ground state.", "Another structure of this formula, one from OQMD in space group R3, lies 17 meV per atom below the crystal."]}, "run_times": {"this_property": ["Our DFT code, r²SCAN single point with density of states (8 atoms, 363 k-points, 2,205-point k-mesh for the density of states): 21 s on 16 vCPUs (Intel Xeon)."]}}